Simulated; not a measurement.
{"formula": "C4H9NO3", "space_group": "P2_12_12_1", "property": "electric field gradients and quadrupole couplings", "method": {"name": "r²SCAN+rVV10", "program": "dft", "known_error": "In our tests on 74 crystals, 83 quadrupole couplings of various elements lay typically 10% from the measured ones, and within 25% four times in five, though small ones can be far off."}, "notes": ["The gradients are for atoms at rest. Vzz is the tensor's principal value of largest size. A coupling is the size of eQVzz/h, for the isotope's tabulated quadrupole moment Q (Stone, IAEA, INDC(NDS)-0833, 2021). A site's number counts its element's sites in the structure's order.", "Our tests had no ²H, and no ¹⁴N in a molecule. Where water or a CH₃, NH₃ or NH₄ group turns, a measured coupling is an average, and can be far smaller.", "The remaining notes are on the crystal's structure and ground state.", "In a crystal of molecules, the gap in r²SCAN+rVV10 was typically 35 to 45% narrower than by G₀W₀ in our tests."], "caution": "Some of these results are doubtful; see the notes after them.", "values": {"sites": {"C1": {"Vzz_1e21_V_per_m2": 4.2, "asymmetry": 0.43}, "C2": {"Vzz_1e21_V_per_m2": 3.62, "asymmetry": 0.26}, "C3": {"Vzz_1e21_V_per_m2": 3.14, "asymmetry": 0.26}, "C4": {"Vzz_1e21_V_per_m2": -0.85, "asymmetry": 0.73}, "H1": {"Vzz_1e21_V_per_m2": 2.64, "asymmetry": 0.05, "isotope": "2H", "quadrupole_coupling_size_MHz": 0.183, "highest_NQR_line_MHz": 0.139}, "H2": {"Vzz_1e21_V_per_m2": 2.66, "asymmetry": 0.06, "isotope": "2H", "quadrupole_coupling_size_MHz": 0.184, "highest_NQR_line_MHz": 0.141}, "H3": {"Vzz_1e21_V_per_m2": 2.28, "asymmetry": 0.04, "isotope": "2H", "quadrupole_coupling_size_MHz": 0.158, "highest_NQR_line_MHz": 0.12}, "H4": {"Vzz_1e21_V_per_m2": 2.36, "asymmetry": 0.05, "isotope": "2H", "quadrupole_coupling_size_MHz": 0.163, "highest_NQR_line_MHz": 0.125}, "H5": {"Vzz_1e21_V_per_m2": 2.66, "asymmetry": 0.02, "isotope": "2H", "quadrupole_coupling_size_MHz": 0.184, "highest_NQR_line_MHz": 0.139}, "H6": {"Vzz_1e21_V_per_m2": 2.69, "asymmetry": 0.06, "isotope": "2H", "quadrupole_coupling_size_MHz": 0.186, "highest_NQR_line_MHz": 0.142}, "H7": {"Vzz_1e21_V_per_m2": 2.52, "asymmetry": 0.05, "isotope": "2H", "quadrupole_coupling_size_MHz": 0.174, "highest_NQR_line_MHz": 0.133}, "H8": {"Vzz_1e21_V_per_m2": 2.74, "asymmetry": 0.03, "isotope": "2H", "quadrupole_coupling_size_MHz": 0.189, "highest_NQR_line_MHz": 0.143}, "H9": {"Vzz_1e21_V_per_m2": 3.36, "asymmetry": 0.18, "isotope": "2H", "quadrupole_coupling_size_MHz": 0.232, "highest_NQR_line_MHz": 0.185}, "O1": {"Vzz_1e21_V_per_m2": -11.9, "asymmetry": 0.57, "isotope": "17O", "quadrupole_coupling_size_MHz": 7.36, "highest_NQR_line_MHz": 2.09}, "O2": {"Vzz_1e21_V_per_m2": -13.2, "asymmetry": 0.51, "isotope": "17O", "quadrupole_coupling_size_MHz": 8.18, "highest_NQR_line_MHz": 2.35}, "O3": {"Vzz_1e21_V_per_m2": -16.2, "asymmetry": 0.97, "isotope": "17O", "quadrupole_coupling_size_MHz": 10.0, "highest_NQR_line_MHz": 2.66}, "N": {"Vzz_1e21_V_per_m2": 2.66, "asymmetry": 0.21, "Vzz_axis": "towards a neighbouring C", "isotope": "14N", "quadrupole_coupling_size_MHz": 1.31, "highest_NQR_line_MHz": 1.05}}}, "structure": {"cell": {"a": 6.381, "b": 7.97, "c": 10.561}, "sites": [["C", "4a", 0.0282, 0.1933, 0.2615], ["C", "4a", 0.1, 0.0008, 0.6474], ["C", "4a", 0.1261, 0.2252, 0.1311], ["C", "4a", 0.2053, 0.059, 0.0776], ["H", "4a", -0.0004, 0.269, 0.0693], ["H", "4a", 0.035, 0.4215, 0.8728], ["H", "4a", 0.0548, 0.1902, 0.5126], ["H", "4a", 0.105, 0.7067, 0.8593], ["H", "4a", 0.0787, 0.967, 0.085], ["H", "4a", 0.1238, 0.0007, 0.7498], ["H", "4a", 0.1523, 0.2575, 0.6514], ["H", "4a", 0.2393, 0.0752, 0.9768], ["H", "4a", 0.2403, 0.4468, 0.1663], ["O", "4a", 0.1341, 0.2264, 0.359], ["O", "4a", 0.1544, 0.6327, 0.2379], ["O", "4a", 0.205, 0.6602, 0.6347], ["N", "4a", 0.0456, 0.1754, 0.6107]], "relaxed_in": "r²SCAN+rVV10", "starting_structure": "a measured one from the Crystallography Open Database"}, "ground_state": {"method": "r²SCAN+rVV10", "program": "dft", "energy_above_hull_meV_per_atom": 111, "magnetic_order": "none"}, "notes_on_the_results": {"notes": ["By Löwdin's projections, N's p orbital along the axis of Vzz holds 1.27 electrons, and the two across it 1.42 each on average. These counts move charge from anions to cations, so they compare only between sites with like neighbours, and to about 0.03 electron. In our tests an imbalance of under 0.2 electron followed the gradient poorly.", "Where the asymmetry is near 1, Vzz's sign and axis say little."]}, "run_times": {"this_property": ["r²SCAN+rVV10 single point with electric field gradients (68 atoms, 72 k-points): 36 s on 16 vCPUs (Intel Xeon).", "r²SCAN+rVV10 single point (68 atoms, 72 k-points): 38 s on 16 vCPUs (Intel Xeon).", "Together these used 20 vCPU-minutes."]}}